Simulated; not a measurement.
{"series": "H₂S splitting across Si–Si in amorphous films", "what_changes": "the film", "about": "These values are gathered from the members' own records, and the series may have further members that aren't given here. A pair of members is compared in the methods that have both. The methods disagree on it if two put it in opposite orders, each by more than any stated margin, and it's otherwise too close to tell if one is within that margin. Signs are counted likewise. A percentage is null where the mean size is within the margin. Agreement between methods doesn't show that they're right.", "quantities": [{"quantity": "the lowest top over the free gas, in eV", "methods_and_checks": ["Plane-wave PAW DFT in VASP 6.6.1, at Γ, in periodic amorphous cells with no surface, which a learned potential quenched or annealed and DFT relaxed. The learned potential PET-MAD searched the bonds, and r²SCAN+rVV10 repeated a few. The other methods are single points at its structures. A molecule H–Y splits across a bond M–X, to give M–Y and X–H. It reacts, with no second one to help it, and energies have no zero-point term. A top is a path's highest saddle, and its barrier counts from the lowest minimum found before it, inside the film. A lowest value is among the few bonds that DFT repeated, and a typical one is a mean over about three near the potential's median. Energies over the free gas include the strain of making room in a cell of fixed volume, which a surface would spare, and which can outweigh the bonds' own energies in a dense film or for a large molecule. At a metal, Y usually ends among several cations, of which M is only one and needn't be the nearest, so a film's different bonds can give much the same products. In a silicate X may have no second Si, so that the reaction there cuts no bridge between two Si. These reactions missed our thin check against measurements: the lowest energies of reaction were about 1.1 eV (530%) too low, the measured ones lay between our lowest and typical ones, and one of three orders was wrong. In small molecules all four functionals put such tops about 0.2 eV (15%) under CCSD(T)'s, so their agreement doesn't bound the error. A typical value is also unsure by about 0.2 eV (11 to 27%), from the choice of bonds. In films with a metal, a harder search moved values by up to 0.4 eV (about half their size), and a large molecule's typical ones by far more."], "members": [{"member": "hydrogenated amorphous silicon carbide (SiC:H) with 42% H", "r²SCAN+rVV10": 0.89, "r²SCAN": 1.25, "rev-vdW-DF2": 0.89, "PBE0-D3(BJ)": 0.91}, {"member": "hydrogenated amorphous silicon, with 10% H", "r²SCAN": 0.79, "rev-vdW-DF2": 0.25, "PBE0-D3(BJ)": 0.21}]}, {"quantity": "the barrier at the bond with the lowest top, in eV", "methods_and_checks": ["Plane-wave PAW DFT in VASP 6.6.1, at Γ, in periodic amorphous cells with no surface, which a learned potential quenched or annealed and DFT relaxed. The learned potential PET-MAD searched the bonds, and r²SCAN+rVV10 repeated a few. The other methods are single points at its structures. A molecule H–Y splits across a bond M–X, to give M–Y and X–H. It reacts, with no second one to help it, and energies have no zero-point term. A top is a path's highest saddle, and its barrier counts from the lowest minimum found before it, inside the film. A lowest value is among the few bonds that DFT repeated, and a typical one is a mean over about three near the potential's median. Energies over the free gas include the strain of making room in a cell of fixed volume, which a surface would spare, and which can outweigh the bonds' own energies in a dense film or for a large molecule. At a metal, Y usually ends among several cations, of which M is only one and needn't be the nearest, so a film's different bonds can give much the same products. In a silicate X may have no second Si, so that the reaction there cuts no bridge between two Si. These reactions missed our thin check against measurements: the lowest energies of reaction were about 1.1 eV (530%) too low, the measured ones lay between our lowest and typical ones, and one of three orders was wrong. In small molecules all four functionals put such tops about 0.2 eV (15%) under CCSD(T)'s, so their agreement doesn't bound the error. A typical value is also unsure by about 0.2 eV (11 to 27%), from the choice of bonds. In films with a metal, a harder search moved values by up to 0.4 eV (about half their size), and a large molecule's typical ones by far more."], "members": [{"member": "hydrogenated amorphous silicon carbide (SiC:H) with 42% H", "r²SCAN+rVV10": 1.18, "r²SCAN": 1.2, "rev-vdW-DF2": 1.15, "PBE0-D3(BJ)": 1.27}, {"member": "hydrogenated amorphous silicon, with 10% H", "r²SCAN+rVV10": 0.76, "r²SCAN": 0.77, "rev-vdW-DF2": 0.65, "PBE0-D3(BJ)": 0.8}], "agreement": {"margin": 0.1, "all methods": {"on_each_member's_sign": {"agree": 2, "disagree": 0}, "on_each_pair's_order": {"agree": 1, "disagree": 0}}, "r²SCAN against r²SCAN+rVV10": {"on_each_member's_sign": {"agree": 2, "disagree": 0}, "on_each_pair's_order": {"agree": 1, "disagree": 0}, "mean_difference": 0.015, "mean_absolute_difference_as_percent_of_the_mean_size": 1.5, "mean_absolute_difference_in_changes_between_members_as_percent_of_their_mean_size": 2.4}, "rev-vdW-DF2 against r²SCAN+rVV10": {"on_each_member's_sign": {"agree": 2, "disagree": 0}, "on_each_pair's_order": {"agree": 1, "disagree": 0}, "mean_difference": -0.07, "mean_absolute_difference_as_percent_of_the_mean_size": 7.2, "mean_absolute_difference_in_changes_between_members_as_percent_of_their_mean_size": 19.0}, "PBE0-D3(BJ) against r²SCAN+rVV10": {"on_each_member's_sign": {"agree": 2, "disagree": 0}, "on_each_pair's_order": {"agree": 1, "disagree": 0}, "mean_difference": 0.065, "mean_absolute_difference_as_percent_of_the_mean_size": 6.7, "mean_absolute_difference_in_changes_between_members_as_percent_of_their_mean_size": 11.9}}}, {"quantity": "the lowest energy of reaction, in eV", "methods_and_checks": ["Plane-wave PAW DFT in VASP 6.6.1, at Γ, in periodic amorphous cells with no surface, which a learned potential quenched or annealed and DFT relaxed. The learned potential PET-MAD searched the bonds, and r²SCAN+rVV10 repeated a few. The other methods are single points at its structures. A molecule H–Y splits across a bond M–X, to give M–Y and X–H. It reacts, with no second one to help it, and energies have no zero-point term. A top is a path's highest saddle, and its barrier counts from the lowest minimum found before it, inside the film. A lowest value is among the few bonds that DFT repeated, and a typical one is a mean over about three near the potential's median. Energies over the free gas include the strain of making room in a cell of fixed volume, which a surface would spare, and which can outweigh the bonds' own energies in a dense film or for a large molecule. At a metal, Y usually ends among several cations, of which M is only one and needn't be the nearest, so a film's different bonds can give much the same products. In a silicate X may have no second Si, so that the reaction there cuts no bridge between two Si. These reactions missed our thin check against measurements: the lowest energies of reaction were about 1.1 eV (530%) too low, the measured ones lay between our lowest and typical ones, and one of three orders was wrong. In small molecules all four functionals put such tops about 0.2 eV (15%) under CCSD(T)'s, so their agreement doesn't bound the error. A typical value is also unsure by about 0.2 eV (11 to 27%), from the choice of bonds. In films with a metal, a harder search moved values by up to 0.4 eV (about half their size), and a large molecule's typical ones by far more."], "members": [{"member": "hydrogenated amorphous silicon carbide (SiC:H) with 42% H", "r²SCAN+rVV10": -0.03, "r²SCAN": 0.3, "rev-vdW-DF2": 0.04, "PBE0-D3(BJ)": -0.13}, {"member": "hydrogenated amorphous silicon, with 10% H", "note": "A rearrangement of the film's own is taken out of it.", "r²SCAN+rVV10": -0.9, "r²SCAN": -0.59, "rev-vdW-DF2": -0.76, "PBE0-D3(BJ)": -1.07}], "agreement": {"margin": 0.1, "all methods": {"on_each_member's_sign": {"agree": 1, "disagree": 1}, "on_each_pair's_order": {"agree": 1, "disagree": 0}}, "r²SCAN against r²SCAN+rVV10": {"on_each_member's_sign": {"agree": 1, "disagree": 0, "too_close_to_tell": 1}, "on_each_pair's_order": {"agree": 1, "disagree": 0}, "mean_difference": 0.32, "mean_absolute_difference_as_percent_of_the_mean_size": 68.8, "mean_absolute_difference_in_changes_between_members_as_percent_of_their_mean_size": 2.3}, "rev-vdW-DF2 against r²SCAN+rVV10": {"on_each_member's_sign": {"agree": 1, "disagree": 0, "too_close_to_tell": 1}, "on_each_pair's_order": {"agree": 1, "disagree": 0}, "mean_difference": 0.105, "mean_absolute_difference_as_percent_of_the_mean_size": 22.6, "mean_absolute_difference_in_changes_between_members_as_percent_of_their_mean_size": 8.0}, "PBE0-D3(BJ) against r²SCAN+rVV10": {"on_each_member's_sign": {"agree": 1, "disagree": 0, "too_close_to_tell": 1}, "on_each_pair's_order": {"agree": 1, "disagree": 0}, "mean_difference": -0.135, "mean_absolute_difference_as_percent_of_the_mean_size": 29.0, "mean_absolute_difference_in_changes_between_members_as_percent_of_their_mean_size": 8.0}}}, {"quantity": "a typical top over the free gas, in eV", "methods_and_checks": ["Plane-wave PAW DFT in VASP 6.6.1, at Γ, in periodic amorphous cells with no surface, which a learned potential quenched or annealed and DFT relaxed. The learned potential PET-MAD searched the bonds, and r²SCAN+rVV10 repeated a few. The other methods are single points at its structures. A molecule H–Y splits across a bond M–X, to give M–Y and X–H. It reacts, with no second one to help it, and energies have no zero-point term. A top is a path's highest saddle, and its barrier counts from the lowest minimum found before it, inside the film. A lowest value is among the few bonds that DFT repeated, and a typical one is a mean over about three near the potential's median. Energies over the free gas include the strain of making room in a cell of fixed volume, which a surface would spare, and which can outweigh the bonds' own energies in a dense film or for a large molecule. At a metal, Y usually ends among several cations, of which M is only one and needn't be the nearest, so a film's different bonds can give much the same products. In a silicate X may have no second Si, so that the reaction there cuts no bridge between two Si. These reactions missed our thin check against measurements: the lowest energies of reaction were about 1.1 eV (530%) too low, the measured ones lay between our lowest and typical ones, and one of three orders was wrong. In small molecules all four functionals put such tops about 0.2 eV (15%) under CCSD(T)'s, so their agreement doesn't bound the error. A typical value is also unsure by about 0.2 eV (11 to 27%), from the choice of bonds. In films with a metal, a harder search moved values by up to 0.4 eV (about half their size), and a large molecule's typical ones by far more."], "members": [{"member": "hydrogenated amorphous silicon carbide (SiC:H) with 42% H", "note": "It's over 3 bonds. The potential found a path of this reaction's own at only 14 of 40 random bonds.", "r²SCAN+rVV10": 2.69, "r²SCAN": 3.05, "rev-vdW-DF2": 2.61, "PBE0-D3(BJ)": 2.55}, {"member": "hydrogenated amorphous silicon, with 10% H", "note": "It's over 3 bonds. The potential found a path of this reaction's own at only 7 of 24 random bonds. M and X stay bonded at 1 of them.", "r²SCAN+rVV10": 2.04, "r²SCAN": 2.38, "rev-vdW-DF2": 1.79, "PBE0-D3(BJ)": 1.74}], "agreement": {"margin": 0.1, "all methods": {"on_each_member's_sign": {"agree": 2, "disagree": 0}, "on_each_pair's_order": {"agree": 1, "disagree": 0}}, "r²SCAN against r²SCAN+rVV10": {"on_each_member's_sign": {"agree": 2, "disagree": 0}, "on_each_pair's_order": {"agree": 1, "disagree": 0}, "mean_difference": 0.35, "mean_absolute_difference_as_percent_of_the_mean_size": 14.8, "mean_absolute_difference_in_changes_between_members_as_percent_of_their_mean_size": 3.1}, "rev-vdW-DF2 against r²SCAN+rVV10": {"on_each_member's_sign": {"agree": 2, "disagree": 0}, "on_each_pair's_order": {"agree": 1, "disagree": 0}, "mean_difference": -0.165, "mean_absolute_difference_as_percent_of_the_mean_size": 7.0, "mean_absolute_difference_in_changes_between_members_as_percent_of_their_mean_size": 26.2}, "PBE0-D3(BJ) against r²SCAN+rVV10": {"on_each_member's_sign": {"agree": 2, "disagree": 0}, "on_each_pair's_order": {"agree": 1, "disagree": 0}, "mean_difference": -0.22, "mean_absolute_difference_as_percent_of_the_mean_size": 9.3, "mean_absolute_difference_in_changes_between_members_as_percent_of_their_mean_size": 24.6}}}, {"quantity": "a typical barrier, in eV", "methods_and_checks": ["Plane-wave PAW DFT in VASP 6.6.1, at Γ, in periodic amorphous cells with no surface, which a learned potential quenched or annealed and DFT relaxed. The learned potential PET-MAD searched the bonds, and r²SCAN+rVV10 repeated a few. The other methods are single points at its structures. A molecule H–Y splits across a bond M–X, to give M–Y and X–H. It reacts, with no second one to help it, and energies have no zero-point term. A top is a path's highest saddle, and its barrier counts from the lowest minimum found before it, inside the film. A lowest value is among the few bonds that DFT repeated, and a typical one is a mean over about three near the potential's median. Energies over the free gas include the strain of making room in a cell of fixed volume, which a surface would spare, and which can outweigh the bonds' own energies in a dense film or for a large molecule. At a metal, Y usually ends among several cations, of which M is only one and needn't be the nearest, so a film's different bonds can give much the same products. In a silicate X may have no second Si, so that the reaction there cuts no bridge between two Si. These reactions missed our thin check against measurements: the lowest energies of reaction were about 1.1 eV (530%) too low, the measured ones lay between our lowest and typical ones, and one of three orders was wrong. In small molecules all four functionals put such tops about 0.2 eV (15%) under CCSD(T)'s, so their agreement doesn't bound the error. A typical value is also unsure by about 0.2 eV (11 to 27%), from the choice of bonds. In films with a metal, a harder search moved values by up to 0.4 eV (about half their size), and a large molecule's typical ones by far more."], "members": [{"member": "hydrogenated amorphous silicon carbide (SiC:H) with 42% H", "note": "It's over 3 bonds. The potential found a path of this reaction's own at only 14 of 40 random bonds.", "r²SCAN+rVV10": 1.79, "r²SCAN": 1.8, "rev-vdW-DF2": 1.69, "PBE0-D3(BJ)": 1.88}, {"member": "hydrogenated amorphous silicon, with 10% H", "note": "It's over 3 bonds. The potential found a path of this reaction's own at only 7 of 24 random bonds. M and X stay bonded at 1 of them.", "r²SCAN+rVV10": 1.07, "r²SCAN": 1.06, "rev-vdW-DF2": 1.0, "PBE0-D3(BJ)": 1.11}], "agreement": {"margin": 0.1, "all methods": {"on_each_member's_sign": {"agree": 2, "disagree": 0}, "on_each_pair's_order": {"agree": 1, "disagree": 0}}, "r²SCAN against r²SCAN+rVV10": {"on_each_member's_sign": {"agree": 2, "disagree": 0}, "on_each_pair's_order": {"agree": 1, "disagree": 0}, "mean_difference": 0.0, "mean_absolute_difference_as_percent_of_the_mean_size": 0.7, "mean_absolute_difference_in_changes_between_members_as_percent_of_their_mean_size": 2.8}, "rev-vdW-DF2 against r²SCAN+rVV10": {"on_each_member's_sign": {"agree": 2, "disagree": 0}, "on_each_pair's_order": {"agree": 1, "disagree": 0}, "mean_difference": -0.085, "mean_absolute_difference_as_percent_of_the_mean_size": 5.9, "mean_absolute_difference_in_changes_between_members_as_percent_of_their_mean_size": 4.2}, "PBE0-D3(BJ) against r²SCAN+rVV10": {"on_each_member's_sign": {"agree": 2, "disagree": 0}, "on_each_pair's_order": {"agree": 1, "disagree": 0}, "mean_difference": 0.065, "mean_absolute_difference_as_percent_of_the_mean_size": 4.5, "mean_absolute_difference_in_changes_between_members_as_percent_of_their_mean_size": 6.9}}}, {"quantity": "a typical energy of reaction, in eV", "methods_and_checks": ["Plane-wave PAW DFT in VASP 6.6.1, at Γ, in periodic amorphous cells with no surface, which a learned potential quenched or annealed and DFT relaxed. The learned potential PET-MAD searched the bonds, and r²SCAN+rVV10 repeated a few. The other methods are single points at its structures. A molecule H–Y splits across a bond M–X, to give M–Y and X–H. It reacts, with no second one to help it, and energies have no zero-point term. A top is a path's highest saddle, and its barrier counts from the lowest minimum found before it, inside the film. A lowest value is among the few bonds that DFT repeated, and a typical one is a mean over about three near the potential's median. Energies over the free gas include the strain of making room in a cell of fixed volume, which a surface would spare, and which can outweigh the bonds' own energies in a dense film or for a large molecule. At a metal, Y usually ends among several cations, of which M is only one and needn't be the nearest, so a film's different bonds can give much the same products. In a silicate X may have no second Si, so that the reaction there cuts no bridge between two Si. These reactions missed our thin check against measurements: the lowest energies of reaction were about 1.1 eV (530%) too low, the measured ones lay between our lowest and typical ones, and one of three orders was wrong. In small molecules all four functionals put such tops about 0.2 eV (15%) under CCSD(T)'s, so their agreement doesn't bound the error. A typical value is also unsure by about 0.2 eV (11 to 27%), from the choice of bonds. In films with a metal, a harder search moved values by up to 0.4 eV (about half their size), and a large molecule's typical ones by far more."], "members": [{"member": "hydrogenated amorphous silicon carbide (SiC:H) with 42% H", "note": "It's over 3 bonds. The potential found a path of this reaction's own at only 14 of 40 random bonds.", "r²SCAN+rVV10": 0.92, "r²SCAN": 1.25, "rev-vdW-DF2": 0.99, "PBE0-D3(BJ)": 0.71}, {"member": "hydrogenated amorphous silicon, with 10% H", "note": "It's over 3 bonds. The potential found a path of this reaction's own at only 7 of 24 random bonds. M and X stay bonded at 1 of them.", "r²SCAN+rVV10": 0.95, "r²SCAN": 1.28, "rev-vdW-DF2": 0.76, "PBE0-D3(BJ)": 0.61}], "agreement": {"margin": 0.1, "all methods": {"on_each_member's_sign": {"agree": 2, "disagree": 0}, "on_each_pair's_order": {"agree": 0, "disagree": 0, "too_close_to_tell": 1}}, "r²SCAN against r²SCAN+rVV10": {"on_each_member's_sign": {"agree": 2, "disagree": 0}, "on_each_pair's_order": {"agree": 0, "disagree": 0, "too_close_to_tell": 1}, "mean_difference": 0.33, "mean_absolute_difference_as_percent_of_the_mean_size": 35.3, "mean_absolute_difference_in_changes_between_members_as_percent_of_their_mean_size": null}, "rev-vdW-DF2 against r²SCAN+rVV10": {"on_each_member's_sign": {"agree": 2, "disagree": 0}, "on_each_pair's_order": {"agree": 0, "disagree": 0, "too_close_to_tell": 1}, "mean_difference": -0.06, "mean_absolute_difference_as_percent_of_the_mean_size": 13.9, "mean_absolute_difference_in_changes_between_members_as_percent_of_their_mean_size": null}, "PBE0-D3(BJ) against r²SCAN+rVV10": {"on_each_member's_sign": {"agree": 2, "disagree": 0}, "on_each_pair's_order": {"agree": 0, "disagree": 0, "too_close_to_tell": 1}, "mean_difference": -0.275, "mean_absolute_difference_as_percent_of_the_mean_size": 29.4, "mean_absolute_difference_in_changes_between_members_as_percent_of_their_mean_size": null}}}]}